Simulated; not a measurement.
{"subject": "A step of wet etching: the Ge–Te bond of GeH₂(OH)–TeGeH₃, attacked in water by HBr, with 3 further water molecules", "context": "The cluster is a free molecule that stands for one site of GeTe, with no lattice to hold it. The etchant is met in hydrobromic acid. Clusters and etchants are crossed systematically, so this needn't be a workable etch, and one step's rate isn't a film's etch rate.", "cluster_smiles": "[OH][GeH2:1][Te:2][GeH3]", "etchant_smiles": "[BrH:3]", "numbered_atoms": "1 is the centre, 2 leaves it, and 3 or an atom like it attacks. Protons on N, O, S and halogens are free to move, so the names are of the starting forms.", "total_charge": 0, "method": {"search": "A learned potential (OrbMol-v2), with a correction for the solvent that we fitted to DFT, searched at random for the complexes, intermediates and saddles, with protons passing directly or by way of the other molecules. It kept only paths on which the named etchant breaks the named bond, though a water may bind the centre too, and which leave the cluster's other bonds whole. So an attack by another of the molecules, on another bond or on a capping group may be faster. Most of that search ran on a quicker network that we taught to copy the potential, which then refined the lowest. All structures are closed shells, so no path by way of radicals, or of the solid's own electrons and holes, was searched.", "structures_and_vibrations": "B3LYP-D4 in PySCF, in a C-PCM continuum of water with SMD's radii (but at least 2 Å for metals), then converged the lowest candidates, followed each saddle downhill to both its ends by relaxations in short steps, and gave the vibrations, by differences of its forces. Its basis is def2-SVP on H to F, and def2-TZVP on heavier atoms without the main groups' f functions, with diffuse functions on N, chalcogens and halogens. Every structure, vibration and energy here is from DFT or beyond. ", "energies": "Final energies are single points by PySCF, in the def2-TZVPD basis with density fitting, in SMD's continuum of water at 25 °C, with SMD18's radii for Br and I and at least 2 Å for each metal. Elements past Kr have def2's scalar-relativistic core potentials, and there is no other relativity, no spin–orbit coupling and no counterpoise correction. The second continuum is C-PCM, with 1.2 times the van der Waals radii (1.32 Å for H, and at least 2.4 Å for metals) and no surface tensions. The values in a vacuum are on the same structures. There most ions with two or more negative charges don't bind their last electrons, which only the basis holds in. CCSD(T) is a composite estimate of its basis limit in a vacuum, with ωB97M-V's solvation energy added: Hartree–Fock in quadruple zeta, MP2's correlation extrapolated from triple and quadruple zeta (both by PySCF), and Psi4's DLPNO-CCSD(T) less its local MP2 in triple zeta, with its normal cut-offs, but for a tight one on pairs and looser ones on triples. The bases are jun-cc-pV(n+d)Z for H, B to F and Al to Cl, cc-pwCVnZ for the d block, and aug-cc-pwCVnZ less its highest diffuse shell for the heavier p block, with core potentials from Cu on. The d block's outer cores and the heavier p block's d shells are correlated, and other cores are frozen. On 14 small reactions of ours, the local approximation was 0.014 eV (0.6% of their mean size) from canonical CCSD(T) on average, and at most 0.04 eV (3%), and bound every complex a little too weakly.", "charges_and_bond_orders": "Charges, Wiberg's bond orders (both in intrinsic atomic orbitals) and frontier levels are ωB97M-V's in SMD. Atoms are numbered by their lines in that point's own structure, and angles are in degrees.", "free_energies": "A free energy adds to each method's energy the zero-point and thermal terms of a rigid rotor and harmonic oscillator, with Grimme's free-rotor entropy for soft modes, at 1 mol/L. Each state is the lowest arrangement that was found for it, with no symmetry number or entropy of conformers, so values are for one bond. Changes of conformer and of hydrogen bonds, the moves of protons away from an intermediate's centre or within the reactants' and products' complexes, and a metal's uptake of water are all taken to be fast.", "barriers_and_rates": "The barrier is the largest rise in free energy along the path, from the separate reactants, their complex, or any intermediate that is reached before that rise's top. B3LYP-D4, with estimated thermal terms, judges which minima off the path are so reached. But where such a minimum seemed deep enough to raise the barrier, and its way in lay within about 30 kJ/mol of that top, ωB97M-V at 25 °C settles it for all methods. Every method's barrier is along the path that is lowest by ωB97M-V, which needn't be its own lowest. Rates are Eyring's, with no tunnelling or recrossing. The continuum is that of pure water at 25 °C at every temperature, which is a rough stand-in for a hot or concentrated bath, and its own entropy is counted in the energy. Bringing molecules together costs a gas's entropy here, so a barrier from the separate reactants probably grows too fast with temperature, by roughly 15 kJ/mol in 100 K, and these rates give no reliable activation energy."}, "known_errors": "These calculations missed their check against measurements, in every method. On 31 measured rates of molecules in water, ωB97M-V's barriers are 13 kJ/mol (17%) off on average, which is over a hundredfold in rate. It orders 49 of 53 clearly different pairs of molecules' rates rightly, but its differences are about as far off as the measured ones are large. Against 19 etch rates of Si, Ge and their compounds, each taken as one site's barrier, it's 27 kJ/mol (30%) off, and orders only 16 of 21 clear pairs rightly, so it doesn't predict selectivities. Its 22 activation energies are 30 kJ/mol (51%) too low on average. No molecule tested an oxidation, fluoride's attack on Si, or any bond of Si or Ge but Si–O, and nothing tested HfO₂, ZrO₂, a low-k film or any III–V compound but AlN. In our own tests, three new searches in place of the one, with an earlier and less thorough way of following them up, moved 102 barriers by 4 kJ/mol (6%) on average, 13 of them by over 10, and by at most 26. Converging and vibrating the structures again in a triple-zeta basis on every atom moved 21 smaller cases' barriers by 1.2 kJ/mol (1.4%) on average, and by at most 4. The forces leave out the grid's response. Adding it, on a finer grid, moved 34 structures' free energies by 0.3 kJ/mol on average (0.4% of a typical barrier), and by at most 3.", "separate_reactants": {"about": "The zero of every level is the cluster alone at 1 mol/L, and the etchant together with its waters at 1 mol/L, each in the continuum. That leaves out the coming together of Br⁻ and H₃O⁺ from a dilute bath, whose free energy is +25 kJ/mol by ωB97M-V at 1 mol/L, from three waters round each.", "cluster": {"centre": "Ge2", "centre's_charge": 0.75, "centre's_neighbours": [{"atoms": "Ge2–Te3", "group": "Te(Ge), which leaves", "length_ang": 2.576, "bond_order": 1.01, "charge": -0.18}, {"atoms": "Ge2–O1", "group": "OH", "length_ang": 1.825, "bond_order": 0.73, "charge": -0.89, "hydrogen_bonds_accepted": 0, "angle_from_the_leaving_atom": 111}, {"atoms": "Ge2–H6", "group": "H", "length_ang": 1.534, "bond_order": 0.93, "charge": -0.09, "angle_from_the_leaving_atom": 112}, {"atoms": "Ge2–H7", "group": "H", "length_ang": 1.539, "bond_order": 0.92, "charge": -0.09, "angle_from_the_leaving_atom": 108}], "highest_filled_eV": -8.332, "lowest_empty_eV": 0.651}, "etchant_with_its_waters": {"molecules": "Br⁻ + H₃O⁺ + 2 H₂O", "highest_filled_eV": -9.061}}, "mechanism": "direct: no adduct of the new group was found to lie on the path", "lowest_path_found": [{"point": "the reactants' complex", "molecules": "Ge₂TeH₇O⁺ + Br⁻ + 3 H₂O", "free_energy_at_25_C_kJ_per_mol": {"ωB97M-V": 12.0, "PBE0-D3(BJ)": 8.0, "r²SCAN-D4": 14.3, "LC-ωPBE-D3(BJ)": 11.2, "ωB97M-V in C-PCM": 21.4}, "energy_without_thermal_terms_by_ωB97M-V_kJ_per_mol": -46.0, "centre": "Ge2", "centre's_charge": 0.72, "centre's_neighbours": [{"atoms": "Ge2–Te3", "group": "Te(Ge), which leaves", "length_ang": 2.553, "bond_order": 1.07, "charge": -0.09}, {"atoms": "Ge2–O1", "group": "OH₂", "length_ang": 1.899, "bond_order": 0.58, "charge": -0.69, "hydrogen_bonds_accepted": 0, "angle_from_the_leaving_atom": 110}, {"atoms": "Ge2–H10", "group": "H", "length_ang": 1.53, "bond_order": 0.95, "charge": -0.05, "angle_from_the_leaving_atom": 112}, {"atoms": "Ge2–H11", "group": "H", "length_ang": 1.53, "bond_order": 0.94, "charge": -0.06, "angle_from_the_leaving_atom": 114}]}, {"point": "saddle 1", "what": "Between the two ends of its descents, Ge2–Br5 forms and Ge2–Te3 breaks.", "unstable_mode_per_cm": "22i", "that_mode_mostly_changes": ["Ge2–Te3"], "free_energy_at_25_C_kJ_per_mol": {"ωB97M-V": 62.2, "PBE0-D3(BJ)": 58.2, "r²SCAN-D4": 63.3, "LC-ωPBE-D3(BJ)": 62.2, "ωB97M-V in C-PCM": 70.7}, "energy_without_thermal_terms_by_ωB97M-V_kJ_per_mol": 3.3, "centre": "Ge2", "centre's_charge": 0.87, "centre's_neighbours": [{"atoms": "Ge2–Te3", "group": "Te(Ge), which leaves", "length_ang": 3.305, "bond_order": 0.26, "charge": -0.68}, {"atoms": "Ge2–O1", "group": "OH", "length_ang": 1.835, "bond_order": 0.69, "charge": -0.81, "hydrogen_bonds_accepted": 1, "angle_from_the_leaving_atom": 81}, {"atoms": "Ge2–Br5", "group": "Br", "length_ang": 2.439, "bond_order": 0.75, "charge": -0.42, "hydrogen_bonds_accepted": 0, "angle_from_the_leaving_atom": 174}, {"atoms": "Ge2–H10", "group": "H", "length_ang": 1.52, "bond_order": 0.91, "charge": -0.07, "angle_from_the_leaving_atom": 78}, {"atoms": "Ge2–H11", "group": "H", "length_ang": 1.522, "bond_order": 0.92, "charge": -0.06, "angle_from_the_leaving_atom": 83}]}, {"point": "the products' complex", "molecules": "GeH₃OBr + GeTeH₄ + 3 H₂O", "free_energy_at_25_C_kJ_per_mol": {"ωB97M-V": 43.3, "PBE0-D3(BJ)": 52.3, "r²SCAN-D4": 53.7, "LC-ωPBE-D3(BJ)": 43.1, "ωB97M-V in C-PCM": 54.5}, "energy_without_thermal_terms_by_ωB97M-V_kJ_per_mol": -2.5, "centre": "Ge2", "centre's_charge": 0.95, "centre's_neighbours": [{"atoms": "Ge2–Te3", "group": "TeH(Ge), which leaves", "length_ang": 4.184, "bond_order": 0, "charge": -0.06}, {"atoms": "Ge2–O1", "group": "OH", "length_ang": 1.791, "bond_order": 0.79, "charge": -0.85, "hydrogen_bonds_accepted": 1}, {"atoms": "Ge2–Br5", "group": "Br", "length_ang": 2.372, "bond_order": 0.86, "charge": -0.34, "hydrogen_bonds_accepted": 0}, {"atoms": "Ge2–H10", "group": "H", "length_ang": 1.528, "bond_order": 0.9, "charge": -0.09}, {"atoms": "Ge2–H11", "group": "H", "length_ang": 1.527, "bond_order": 0.93, "charge": -0.07}]}], "barrier": {"at_25_C_kJ_per_mol": {"ωB97M-V": 62.2, "PBE0-D3(BJ)": 58.2, "r²SCAN-D4": 63.3, "LC-ωPBE-D3(BJ)": 62.2, "ωB97M-V in C-PCM": 70.7}, "range_over_the_methods_kJ_per_mol": 12.5, "that_range_as_percent_of_ωB97M-V's_barrier": 20, "by_ωB97M-V_it_runs": "from the separate reactants to saddle 1", "its_parts_by_ωB97M-V_kJ_per_mol": {"energy_in_a_vacuum": -47.7, "the_continuum": 51.0, "zero_point_energy": 6.2, "thermal_enthalpy": 2.1, "minus_T_times_entropy": 50.6}, "the_same_rise_by_the_structures'_B3LYP-D4_kJ_per_mol": 70.5}, "rates": [{"celsius": 25, "barrier_by_ωB97M-V_kJ_per_mol": 62.2, "log10_of_the_rate_per_second_with_1_mol_per_L_of_etchant_with_its_parts_together": {"ωB97M-V": 1.9, "PBE0-D3(BJ)": 2.6, "r²SCAN-D4": 1.7, "LC-ωPBE-D3(BJ)": 1.9, "ωB97M-V in C-PCM": 0.4}}, {"celsius": 80, "barrier_by_ωB97M-V_kJ_per_mol": 72.3, "log10_of_the_rate_per_second_with_1_mol_per_L_of_etchant_with_its_parts_together": {"ωB97M-V": 2.2, "PBE0-D3(BJ)": 2.8, "r²SCAN-D4": 2.0, "LC-ωPBE-D3(BJ)": 2.2, "ωB97M-V in C-PCM": 0.9}}], "net_reaction": {"about": "That bond's reaction with the neutral reagent, between separate molecules in the continuum with no explicit water, each at 1 mol/L but for water, which is pure. Against eight measured equilibria, ωB97M-V's net reactions are 28 kJ/mol (109%) too favourable for the four in which HF replaces a borate's OH, and 6 (47%) off on average for the rest.", "smiles": "Br + [OH][GeH2][Te][GeH3] >> [GeH3][TeH] + [OH][GeH2][Br]", "free_energy_at_25_C_kJ_per_mol": {"ωB97M-V": -29.4, "PBE0-D3(BJ)": -23.8, "r²SCAN-D4": -26.8, "LC-ωPBE-D3(BJ)": -24.8, "CCSD(T)": -24.4, "ωB97M-V in C-PCM": -24.2}, "energy_without_thermal_terms_by_ωB97M-V_kJ_per_mol": -20.8}, "starts_in_the_search": 10452, "doubts": ["Some of these results are doubtful; see the notes after them."], "series": ["GeH₂(OH) bound to a chalcogen, in which what changes is the group that leaves", "GeH₂(OH)–TeGeH₃ with each etchant"], "structures_ang": {"the separate cluster": ["O -0.177 -1.857 -1.475", "Ge 0.936 -0.418 -1.333", "Te 1.473 0.083 1.137", "Ge -0.880 1.077 1.620", "H 0.217 -2.649 -1.076", "H 0.113 0.700 -1.985", "H 2.254 -0.745 -2.057", "H -1.179 2.175 0.584", "H -1.946 -0.029 1.546", "H -0.809 1.664 3.039"], "the reactants' complex": ["O -0.099 -1.291 -1.303", "Ge 1.216 -1.998 -0.130", "Te 2.142 -0.157 1.376", "Ge 0.073 -0.160 2.968", "Br -2.399 2.715 -0.137", "O 0.650 0.600 -2.817", "O 0.794 2.460 -0.882", "O -2.231 -0.530 -0.120", "H 0.227 -0.537 -1.941", "H 2.262 -2.501 -1.127", "H 0.388 -3.053 0.604", "H -0.722 1.134 2.740", "H 0.607 -0.230 4.408", "H -0.773 -1.397 2.623", "H -2.289 0.459 -0.084", "H 0.755 1.349 -2.166", "H 1.533 0.448 -3.189", "H 1.171 1.899 -0.177", "H -0.153 2.573 -0.626", "H -2.195 -0.818 0.808", "H -0.957 -0.966 -0.827"], "saddle 1": ["O 1.151 -0.589 1.867", "Ge 1.235 -1.987 0.682", "Te -2.048 -1.642 0.824", "Ge -2.101 -0.721 -1.564", "Br 3.671 -2.003 0.557", "O 1.282 1.315 -1.804", "O -1.547 1.932 1.188", "O 0.964 1.711 0.722", "H 0.247 -0.580 2.237", "H 0.903 -1.627 -0.757", "H 0.948 -3.331 1.336", "H -2.522 0.766 -1.610", "H -3.080 -1.512 -2.464", "H -0.697 -0.828 -2.216", "H -1.812 0.982 1.209", "H 1.096 1.564 -0.283", "H 2.190 1.044 -2.013", "H 0.727 0.560 -2.066", "H -1.713 2.259 2.087", "H -0.038 1.877 0.888", "H 1.143 0.812 1.176"], "the products' complex": ["O 0.903 1.094 1.633", "Ge 1.772 -0.405 2.088", "Te -1.278 -2.806 0.527", "Ge -0.387 -1.857 -1.723", "Br 0.828 -1.141 4.137", "O -1.200 1.912 -1.556", "O 1.449 2.190 -0.847", "O -1.678 0.813 0.928", "H -0.062 0.949 1.414", "H 1.527 -1.539 1.094", "H 3.210 0.011 2.387", "H 0.123 -3.004 -2.614", "H -1.522 -1.099 -2.432", "H 0.760 -0.906 -1.355", "H 1.356 1.838 0.071", "H -1.254 1.218 -2.231", "H -0.232 2.039 -1.396", "H -2.633 -3.432 -0.214", "H 1.724 3.112 -0.738", "H -1.602 1.164 0.005", "H -1.803 -0.150 0.822"]}, "notes_on_the_results": {"doubts": ["For saddle 1: the surface is so flat that the vibrations don't confirm it as a saddle."]}, "run_times": ["search by a learned potential (OrbMol-v2) plus a model of solvation, 2 runs (11 to 21 atoms): 230 to 785 s each on 16 vCPUs (AMD EPYC).", "convergence of saddles, with the descents to their ends, by B3LYP-D4 in C-PCM water, in PySCF (21 atoms): 809 s on 8 vCPUs (AMD EPYC).", "relaxation of the lowest candidates by B3LYP-D4 in C-PCM water, in PySCF, 2 runs (21 atoms): 420 to 461 s each on 8 vCPUs (AMD EPYC).", "vibrations by B3LYP-D4 in C-PCM water, in PySCF, 3 runs (21 atoms): 716 to 1,121 s each on 16 vCPUs (AMD EPYC).", "search by a learned potential (OrbMol-v2) plus a model of solvation, 4 runs (2 to 10 atoms): 12 to 240 s each on 4 vCPUs (AMD EPYC, Intel Xeon).", "relaxation of the lowest candidates by B3LYP-D4 in C-PCM water, in PySCF, 5 runs (2 to 11 atoms): 16 to 165 s each on 4 vCPUs (AMD EPYC).", "vibrations by B3LYP-D4 in C-PCM water, in PySCF, 5 runs (2 to 11 atoms): 7 to 281 s each on 4 vCPUs (AMD EPYC, Intel Xeon).", "def2-TZVPD single points in PySCF, in four functionals in SMD water, and in ωB97M-V also in C-PCM and a vacuum, 8 runs (2 to 21 atoms): 16 to 634 s each on 4 vCPUs (AMD EPYC, Intel Xeon)."]}